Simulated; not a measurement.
{"formula": "Rb2ZnCo3F12", "space_group": "P-1", "property": "magnetic ground state among collinear orders", "method": {"name": "r²SCAN+U (U = 2.3 eV on Co)", "program": "dft", "known_error": "On oxides and halides with a U in our tests, it told rightly whether a magnet has a net moment or is an antiferromagnet in 158 of 184, missed measured ordered moments by 0.3 μB on average, and gave an order to 10 of 11 that really have none. Its competing phases and elements may have used any of our builds. Put on one zero, their energies agreed within 0.13 meV per atom in nine of ten, but about one magnetic run in fifty ended in another state."}, "notes": ["The moments are spins alone, and a site's is that within a sphere whose radius is about 0.4 of its atom's shortest bond.", "A label such as Co2 counts that element's sites, in the structure's order.", "The crystal's structure is within 0.1 Å of space group C2/m.", "In our tests on five chlorides and bromides, the gap in r²SCAN with a U was up to 1.5 eV too narrow. We have tested no fluoride, whose gap may be several eV too narrow.", "With a U, an order of the d orbitals can distort a crystal far more than it really does."], "caution": "Some of these results are doubtful; see the notes after them.", "values": {"magnetic_order": "ferrimagnetic", "kind_of_order_is_decided_in_this_method": false, "net_moment_μB_per_formula_unit": 3.0, "magnetisation_T": 0.13, "site_moments_μB": {"Co2": 2.62, "Co1": 3.11, "Co3": -3.11, "F2": 0.12, "F6": -0.1, "F5": -0.09, "F4": 0.03, "F1": 0.13}, "list_of_orders": [{"order": "the ground state's order (spins opposed in half of the Co–Co pairs at 3.63 Å, all at 3.66 Å and 3/4 at 6.26 Å)", "energy_meV_per_magnetic_atom": -28}, {"order": "spins opposed in half of the Co–Co pairs at 3.63 Å, all at 3.66 Å and half at 6.26 Å", "energy_meV_per_magnetic_atom": -27}, {"order": "spins opposed in half of the Co–Co pairs at 3.63 Å, all at 3.66 Å and 1/4 at 6.26 Å", "energy_meV_per_magnetic_atom": -27}, {"order": "spins opposed in all of the Co–Co pairs at 3.63 Å, none at 3.66 Å and 1/4 at 6.26 Å", "energy_meV_per_magnetic_atom": -24}, {"order": "parallel spins", "energy_meV_per_magnetic_atom": 0}]}, "structure": {"cell": {"a": 7.214, "b": 7.246, "c": 7.255, "alpha": 90.07, "beta": 119.75, "gamma": 119.45}, "sites": [["Rb", "2i", 0.2508, 0.3652, 0.6322], ["Zn", "1a", 0, 0, 0], ["Co", "1c", 0, 0.5, 0], ["Co", "1d", 0.5, 0, 0], ["Co", "1f", 0.5, 0, 0.5], ["F", "2i", 0.1455, 0.3355, 0.0781], ["F", "2i", 0.2378, 0.669, 0.9201], ["F", "2i", 0.2447, 0.6861, 0.3144], ["F", "2i", 0.2476, 0.0781, 0.9215], ["F", "2i", 0.2673, 0.0839, 0.3307], ["F", "2i", 0.3588, 0.9347, 0.6681]], "relaxed_in": "r²SCAN+U (U = 2.3 eV on Co)", "starting_structure": "a calculated one from the Alexandria database"}, "ground_state": {"method": "r²SCAN+U", "program": "dft", "energy_above_hull_meV_per_atom": 17}, "notes_on_the_results": {"notes": ["By their coarse meshes of k-points, the list's energies can be several meV off.", "The crystal's relaxation began in space group R-3m with 18 atoms in the primitive cell, and didn't keep that symmetry.", "The magnetic order is undecided, since most of the net moment is that of Co spins, alone or in chains or layers, on which the other spins' couplings largely cancel, and no order was obtained that differs only in that these alternate. The values are for the one that ends lowest. Spins are opposed in all of the Co2–Co3 pairs at 3.63 Å and in none of the Co1–Co2 pairs at 3.64 Å. The pairs that F bridges at over 140° are Co–F–Co at 3.66 Å (140°), all opposed.", "This is the lowest state found from 11 collinear starts. The list's distances and energies, per Co, are from rougher runs with fewer k-points, on the structure relaxed from parallel spins. With the two compared states relaxed and with the full k-points, this state lies 31 meV per Co below parallel spins. The list leaves out further states, from −24 up.", "The electrons with a U may settle in several states, and this is the lowest that a search found in this cell. The orbitals with a U have less symmetry than the starting structure, and the atoms were free to follow. A run that starts from free atoms' orbitals, with high parallel spins, ends instead in a metal. That lies 3 meV per atom above the lowest state that a search of the orbitals finds, with both on a starting guess that a learned potential had relaxed and DFT hadn't."]}}